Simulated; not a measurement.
{"formula": "DyAl3(BO3)4", "space_group": "R32", "property": "lattice thermal conductivity", "of": {"temperature_K": 300}, "method": {"name": "the phonons' Boltzmann equation with three-phonon, four-phonon and isotope scattering, and wave-like tunnelling between branches, on forces from r²SCAN", "program": "Our DFT code, phono3py 4.13 and FourPhonon 1.3, with our own scripts for the force constants", "known_error": "In our test of r²SCAN near 300 K on 44 crystals that are bonded in three dimensions, it lay typically 13% above single crystals' measured values and 50% above polycrystals', and one in ten was off by a factor of 2."}, "notes": ["The conductivity is a mean over directions, for the perfect lattice as it is at 0 K, whether or not that survives to this temperature.", "The force constants were fitted to the forces in 70 randomly displaced supercells, with Born charges found by perturbation theory in our DFT code with r²SCAN.", "The strongest bonds set the cubic forces' share, which says little of a loosely held atom.", "The carriers' medians are weighted by the heat that each mode carries, and that of the free path needn't be the product of the other two. These medians follow whichever modes still carry the heat, so more scattering can raise them.", "Branches are counted from the lowest at each wavevector.", "The phonons' mesh has 375 wavevectors, and a listed mode's share of the heat is that of all its equivalent wavevectors together. The modes nearest Γ also stand for the longer waves that the mesh misses, so their shares, and those of the lowest frequencies, depend on the mesh.", "Tunnelling between branches is in the conductivity, and is left out of the shares of the heat and of the medians.", "The crystal is taken as perfectly ordered, and any mixing of its elements on one kind of site, as in a solid solution, would usually lower the conductivity, and greatly if their masses differ widely.", "The 4f levels of Dy, which scatter phonons and hold heat in a real crystal, are left out.", "An element's sites are numbered in the order in which the structure lists them.", "Wavevectors q are in the reciprocal axes of the conventional cell.", "Our tests of these vibrations against measurement had no crystal with a partly filled 4f shell in the core.", "The remaining notes are on the crystal's structure and ground state.", "Dy is calculated as trivalent, with its 4f electrons held in the core, so their moment and levels are left out. Its PAW file is pslibrary's, regenerated with an added f projector that was set by agreement with VASP.", "The gap in r²SCAN is usually too narrow, but the 4f levels that are left out, above all Pr's and Tb's, can really lie inside a wide gap, and make the real one narrower still."], "structure": {"cell": {"a": 9.283, "c": 7.219}, "sites": [["Dy", "3a", 0, 0, 0], ["Al", "9d", 0.5557, 0, 0], ["B", "3b", 0, 0, 0.5], ["B", "9e", 0.4431, 0, 0.5], ["O", "9e", 0.5914, 0, 0.5], ["O", "9e", 0.8512, 0, 0.5], ["O", "18f", 0.0331, 0.2169, 0.1879]], "relaxed_in": "r²SCAN", "starting_structure": "a measured one from the Crystallography Open Database"}, "values": {"conductivity_W_per_m_K": 10, "conductivity_by_axis_W_per_m_K": {"a": 9.9, "b": 9.9, "c": 10}, "isotopically_pure_conductivity_W_per_m_K": 10, "conductivity_in_100_nm_grains_W_per_m_K": 7.5, "conductivity_by_axis_within_one_100_nm_grain_W_per_m_K": {"a": 7.6, "b": 7.6, "c": 7.4}, "frequency_below_which_heat_is_carried_in_100_nm_grains_cm-1": {"50%": 138, "90%": 325}, "percent_of_heat_by_the_lowest_three_branches_in_100_nm_grains": 40, "lattice_thermal_diffusivity_mm2_per_s": 3.7, "isochoric_heat_capacity_MJ_per_m3_K": 2.69, "heat_carriers": {"median_free_path_nm": 21, "median_speed_km_per_s": 3.3, "median_lifetime_ps": 5.9, "percent_of_heat_capacity_that_carries_half_the_heat": 3.2}, "frequency_below_which_heat_is_carried_cm-1": {"50%": 107, "90%": 293}, "percent_of_heat_by_frequency_cm-1": {"0 to 50": 14, "50 to 100": 33, "100 to 150": 16, "150 to 200": 15, "200 to 250": 8, "250 to 300": 5, "300 to 350": 3, "350 to 400": 1, "over 400": 5}, "percent_of_heat_by_branch": {"1": 20, "2": 19, "3": 12, "4": 12, "5": 11, "6": 7, "7 to 60": 20}, "modes_that_carry_the_most_heat": [{"branch": 2, "at": "q = (1/5, 0, 0)", "equivalent_wavevectors": 6, "frequency_cm-1": 41, "speed_km_per_s": 4.7, "lifetime_ps": 34, "percent_of_heat": 4.9}, {"branch": 1, "at": "q = (1/5, 0, 0)", "equivalent_wavevectors": 6, "frequency_cm-1": 33, "speed_km_per_s": 3.9, "lifetime_ps": 42, "percent_of_heat": 4.2}, {"branch": 3, "at": "q = (0, 0, 1/5)", "equivalent_wavevectors": 2, "frequency_cm-1": 66, "speed_km_per_s": 5.6, "lifetime_ps": 34, "percent_of_heat": 2.9}, {"branch": 3, "at": "q = (1/5, 0, 0)", "equivalent_wavevectors": 6, "frequency_cm-1": 69, "speed_km_per_s": 5.6, "lifetime_ps": 14, "percent_of_heat": 2.8}, {"branch": 2, "at": "q = (1/5, 0, 1/5)", "equivalent_wavevectors": 6, "frequency_cm-1": 56, "speed_km_per_s": 3.4, "lifetime_ps": 28, "percent_of_heat": 2.0}, {"branch": 2, "at": "q = (0, 0, 1/5)", "equivalent_wavevectors": 2, "frequency_cm-1": 38, "speed_km_per_s": 4.0, "lifetime_ps": 38, "percent_of_heat": 1.7}, {"branch": 3, "at": "q = (0, 1/5, 1/5)", "equivalent_wavevectors": 6, "frequency_cm-1": 84, "speed_km_per_s": 4.8, "lifetime_ps": 12, "percent_of_heat": 1.7}, {"branch": 1, "at": "q = (0, 0, 1/5)", "equivalent_wavevectors": 2, "frequency_cm-1": 37, "speed_km_per_s": 3.9, "lifetime_ps": 36, "percent_of_heat": 1.5}], "heat_capacity_weighted_anharmonic_linewidth_percent_of_frequency": 1.0, "cubic_forces_at_classical_thermal_displacements_percent_of_harmonic": 11, "four_phonon_percent_of_heat_carrying_phonons_scattering": 6, "tunnelling_percent_of_conductivity": 6}, "ground_state": {"method": "r²SCAN", "program": "our DFT code", "energy_above_hull_meV_per_atom": 0, "magnetic_order_without_4f_moments": "none"}, "notes_on_the_results": {"notes": ["The conductivity would be 7% higher without four-phonon scattering, and unchanged in the relaxation-time approximation.", "Our own correction for the longest sound waves, which phono3py's mesh samples poorly, gives 10% of the conductivity.", "The grains' walls are taken to scatter every phonon. The conductivity in grains includes 0.61 W/(m K) of tunnelling, which was calculated again with the walls' scattering added to the modes' widths. The values by axis within one grain include tunnelling.", "Tunnelling isn't calculated again for the mean values without four-phonon scattering and with one isotope of each element, but is held at 0.60 W/(m K).", "By the fitted force constants, the lowest optical mode at Γ is 72 cm⁻¹, with 45% of its kinetic energy on Dy and 43% on O (22% on O1 and 16% on O3); and the lowest mode of the waves that double the cell, at q = (1/2, 0, 1/2), is 65 cm⁻¹, with 77% of its kinetic energy on Dy and 17% on O (12% on O3). A mode can be low because its atoms are heavy, so these shares needn't show which atom is held most loosely.", "A separate calculation of its harmonic spectrum, by frozen waves, found no imaginary mode at its own wavevectors."]}, "run_times": {"this_property": ["Drawing of randomly displaced supercells: 2 s on 4 vCPUs (AMD EPYC).", "Our DFT code, r²SCAN single point, 12 runs: from 14 s (80 atoms, 3 k-points) to 20 s (60 atoms, 2×2×2 k-mesh) on 4 vCPUs (AMD EPYC), summing to 3.4 min.", "Our DFT code, r²SCAN single point, 62 runs: from 4 s (60 atoms, 12 k-points) to 20 s (100 atoms, 12 k-points) on 16 vCPUs (AMD EPYC), summing to 11 min.", "Our DFT code, r²SCAN DFPT permittivity and Born charges with their ground state (20 atoms, 4×4×4 k-mesh): 50 s on 16 vCPUs (AMD EPYC).", "phono3py and FourPhonon, phonon Boltzmann transport with three-phonon scattering and randomly sampled four-phonon processes, after a fit of force constants to given forces (20 atoms, 375 three-phonon q-points): 4.0 min on 16 vCPUs (AMD EPYC).", "Together these used 4.5 vCPU-hours."]}}